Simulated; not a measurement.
{"formula": "Fe4O3F5", "space_group": "Cm", "property": "relaxed structure and formation energy", "method": {"name": "r²SCAN+U (U = 2.5 eV on Fe)", "program": "dft", "known_error": "On oxides and halides with a U in our tests, it missed measured formation enthalpies by 0.03 eV per atom and volumes by 1% on average. Its competing phases and elements may have used any of our builds. Put on one zero, their energies agreed within 0.13 meV per atom in nine of ten, but about one magnetic run in fifty ended in another state."}, "notes": ["A learned potential took the relaxation's first steps, and DFT finished it. No distortion of lower symmetry was looked for, except any that an order of spins or orbitals brings, so the crystal may be unstable against one.", "The hull is built from a list of measured and predicted phases of these elements, in the same method. Most of those were relaxed by a learned potential and then loosely by DFT, which in a few left the potential's cell as it was.", "The energies of the metals with a U, and of O₂, F₂ and Cl₂, each have a shift that is fitted to measured formation enthalpies.", "In our tests on fluorides of Cr and Co, the method favoured the metal's higher valence by about 0.2 eV per metal atom, which bears on the energy above the hull.", "A label such as Fe1 counts that element's sites, in the structure's order.", "The formation energy is relative to Fe's fitted energy, O₂'s fitted energy and F₂'s fitted energy.", "In our tests on five chlorides and bromides, the gap in r²SCAN with a U was up to 1.5 eV too narrow. We have tested no fluoride, whose gap may be several eV too narrow.", "r²SCAN+U can choose the wrong magnetic order, or give one to a crystal that really has none."], "caution": "Some of these results are doubtful; see the notes after them.", "structure": {"cell": {"a": 9.403, "b": 6.087, "c": 10.23, "beta": 112.85}, "sites": [["Fe", "2a", 0, 0, 0], ["Fe", "2a", 0.2417, 0, 0.5105], ["Fe", "2a", 0.484, 0, 0.0155], ["Fe", "2a", 0.7434, 0, 0.5031], ["Fe", "4b", 0.1231, 0.2413, 0.7481], ["Fe", "4b", 0.3721, 0.2631, 0.2475], ["O", "2a", 0.0736, 0, 0.8546], ["O", "2a", 0.1765, 0, 0.6602], ["O", "2a", 0.4127, 0, 0.1636], ["O", "2a", 0.666, 0, 0.653], ["O", "2a", 0.8184, 0, 0.3522], ["O", "2a", 0.9254, 0, 0.1504], ["F", "2a", 0.3143, 0, 0.3556], ["F", "2a", 0.5614, 0, 0.8539], ["F", "4b", 0.0904, 0.261, 0.403], ["F", "4b", 0.147, 0.2441, 0.1038], ["F", "4b", 0.3408, 0.2654, 0.9021], ["F", "4b", 0.3986, 0.2622, 0.6045]], "relaxed_in": "r²SCAN+U (U = 2.5 eV on Fe)", "before_relaxation": {"source": "a calculated one from the Materials Project", "space_group": "Cm", "cell": {"a": 9.574, "b": 6.182, "c": 10.404, "beta": 113.24}, "sites": [["Fe", "2a", 0, 0, 0], ["Fe", "2a", 0.2417, 0, 0.5091], ["Fe", "2a", 0.4878, 0, 0.0156], ["Fe", "2a", 0.7455, 0, 0.5035], ["Fe", "4b", 0.1235, 0.241, 0.7488], ["Fe", "4b", 0.3715, 0.2626, 0.2481], ["O", "2a", 0.0748, 0, 0.8545], ["O", "2a", 0.1707, 0, 0.6593], ["O", "2a", 0.4129, 0, 0.1655], ["O", "2a", 0.6666, 0, 0.6543], ["O", "2a", 0.8214, 0, 0.3519], ["O", "2a", 0.9243, 0, 0.1516], ["F", "2a", 0.3177, 0, 0.3562], ["F", "2a", 0.5683, 0, 0.8541], ["F", "4b", 0.0938, 0.2625, 0.4028], ["F", "4b", 0.1468, 0.2389, 0.1028], ["F", "4b", 0.3461, 0.2608, 0.9024], ["F", "4b", 0.3951, 0.2634, 0.6053]]}}, "values": {"formation_energy_eV_per_atom": -2.179, "energy_above_hull_meV_per_atom": 44, "band_gap_eV": 1.11, "gap_is_direct": true, "least_direct_gap_eV": 1.11, "density_g_per_cm3": 4.51, "volume_Å3_per_atom": 11.24, "magnetic_order": "ferrimagnetic", "kind_of_order_is_decided_in_this_method": true, "net_moment_μB_per_formula_unit": 1.0, "dimensions_of_bonding": 3, "is_polar": true, "nearest_neighbours_Å": {"Fe–O": 1.86, "Fe–F": 1.95}, "neighbours": {"Fe1 and Fe4": "2 O at 1.87 to 1.94 Å and 4 F at 2.02 to 2.03 Å [FeO₂F₄ octahedron, angles 88 to 94°]", "Fe2 and Fe3": "1 O at 1.86 to 1.88 Å and 5 F at 1.95 to 2.13 Å [FeOF₅ octahedron, uneven bonds, angles 83 to 98°]", "Fe5 and Fe6": "3 O at 1.89 to 1.99 Å and 3 F at 2.05 to 2.13 Å [FeO₃F₃ octahedron, angles 75 to 105°]", "O1, O4 and O5": "3 Fe at 1.87 to 1.99 Å", "O2": "3 Fe (1 at 1.86 and 2 at 1.89 Å)", "O3 and O6": "3 Fe at 1.88 to 1.92 Å", "F1, F2, F3, F4, F5 and F6": "3 Fe at 1.95 to 2.13 Å"}, "shortest_distances_of_other_pairs_Å": {"Fe–Fe": 2.88}, "lowest_mixture_of_other_formulas": [{"formula": "Fe2O3", "space_group": "R-3c", "share_of_atoms": 0.417, "formation_energy_eV_per_atom": -1.703, "structure_is_from": "the Materials Project"}, {"formula": "FeF3", "space_group": "R-3c", "share_of_atoms": 0.333, "formation_energy_eV_per_atom": -2.638, "structure_is_from": "the Materials Project"}, {"formula": "FeF2", "space_group": "P4_2/mnm", "share_of_atoms": 0.25, "formation_energy_eV_per_atom": -2.537, "structure_is_from": "the Materials Project"}], "energy_above_that_mixture_meV_per_atom": 44}, "notes_on_the_results": {"notes": ["Through their 2 O and 4 F, Fe1 and Fe4 each share edges with 2 Fe, and corners with 8 Fe (Fe–O/F–Fe 127 to 139°). Through their 1 O and 5 F, Fe2 and Fe3 each share edges with 2 Fe, and corners with 8 Fe (Fe–O/F–Fe 124 to 132°). Through their 3 O and 3 F, Fe5 and Fe6 each share edges with 2 Fe, and corners with 8 Fe (Fe–O/F–Fe 124 to 139°).", "Another structure of this formula, one from the Materials Project in space group Imm2, lies 6 meV per atom below the crystal. That structure has a formation energy of −2.186 eV per atom and 11.2 Å³ per atom, and is listed with 12 atoms in its primitive cell. On its own mesh of k-points, that structure's gap is 1.1 eV in r²SCAN+U (a full calculation may find another magnetic order, and a gap that differs by about 1 eV).", "Occupations of the d shells' natural orbitals, out of 1 for each spin, with U = 2.5 eV on Fe: Fe1, majority 1.00, 0.99 × 3, 0.98 and minority 0.27, 0.15, 0.14, 0.13, 0.07; Fe2, majority 1.00, 0.99 × 3, 0.97 and minority 0.96, 0.14, 0.06, 0.05 × 2; Fe3, majority 1.00 × 2, 0.99 × 2, 0.98 and minority 0.96, 0.13, 0.06, 0.05 × 2; Fe4, majority 1.00, 0.99 × 3, 0.98 and minority 0.27, 0.14 × 2, 0.12, 0.08. Other sites are left out.", "The electrons with a U may settle in several states, and this is the lowest that a search found in this cell.", "The band gap is direct, at the zone-boundary point k = (0.5, 0.5, 0). Both edges of the gap belong to the majority spin. Here k is in the reciprocal axes of the conventional cell."]}, "run_times": {"relaxation_and_ground_state": ["The learned potential PET-OMat, first guess at the structure, which DFT may not use (24 atoms): 14 s on 4 vCPUs (AMD EPYC).", "r²SCAN+U single point, 62 runs (spin-polarised): from 14 s (24 atoms, 48 k-points, light settings) to 85 s (24 atoms, 192 k-points) on 16 vCPUs (Intel Xeon), summing to 29 min.", "r²SCAN+U single point, 3 runs (24 atoms, light settings): from 21 s (48 k-points) to 37 s (24 k-points, spin-polarised) on 4 vCPUs (Intel Xeon), summing to 95 s.", "r²SCAN+U search for the lowest filling of the orbitals, 2 runs (24 atoms, 15 k-points, spin-polarised, light settings): 72 s to 7.8 min each on 4 vCPUs (Intel Xeon).", "r²SCAN+U relaxation, 2 runs (24 atoms, spin-polarised, 6 steps): 54 s (48 k-points) and 56 s (75 k-points) on 16 vCPUs (Intel Xeon).", "r²SCAN+U single point with band energies, 2 runs (24 atoms, 147 k-points, spin-polarised): 54 s (bands at 80 k-points) and 60 s (bands at 45 k-points) on 16 vCPUs (Intel Xeon).", "Together these used 9.3 vCPU-hours."]}}